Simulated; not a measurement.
{"formula": "Ca2Rh5AlP2", "space_group": "P4/mbm", "property": "electric field gradients and quadrupole couplings", "method": {"name": "r²SCAN", "program": "dft", "known_error": "In our tests on 74 crystals, 83 quadrupole couplings of various elements lay typically 10% from the measured ones, and within 25% four times in five, though small ones can be far off."}, "notes": ["The gradients are for atoms at rest. Vzz is the tensor's principal value of largest size. A coupling is the size of eQVzz/h, for the isotope's tabulated quadrupole moment Q (Stone, IAEA, INDC(NDS)-0833, 2021). A site's number counts its element's sites in the structure's order."], "caution": "Some of these results are doubtful; see the notes after them.", "structure": {"cell": {"a": 9.686, "c": 3.335}, "sites": [["Ca", "4g", 0.1737, 0.6737, 0], ["Rh", "2c", 0, 0.5, 0.5], ["Rh", "8j", 0.0697, 0.2146, 0.5], ["Al", "2a", 0, 0, 0], ["P", "4g", 0.374, 0.874, 0]], "relaxed_in": "r²SCAN", "starting_structure": "a calculated one from the Alexandria database"}, "values": {"sites": {"Ca": {"Vzz_1e21_V_per_m2": 2.08, "asymmetry": 0.87, "isotope": "43Ca", "quadrupole_coupling_size_MHz": 2.06, "highest_NQR_line_MHz": 0.405}, "Rh1": {"Vzz_1e21_V_per_m2": -1.64, "asymmetry": 0.44}, "Rh2": {"Vzz_1e21_V_per_m2": -1.38, "asymmetry": 0.7}, "Al": {"Vzz_1e21_V_per_m2": 0.78, "asymmetry": 0.0, "Vzz_axis": "along c", "isotope": "27Al", "quadrupole_coupling_size_MHz": 2.76, "highest_NQR_line_MHz": 0.827}, "P": {"Vzz_1e21_V_per_m2": -1.01, "asymmetry": 0.14}}}, "ground_state": {"method": "r²SCAN", "program": "dft", "energy_above_hull_meV_per_atom": 75, "magnetic_order": "none"}, "notes_on_the_results": {"notes": ["By Löwdin's projections, Al's p orbital along the axis of Vzz holds 0.72 electrons, and the two across it 0.82 each on average. These counts move charge from anions to cations, so they compare only between sites with like neighbours, and to about 0.03 electron. In our tests an imbalance of under 0.2 electron followed the gradient poorly.", "At Ca, Rh1, Rh2 and P, a coarser mesh of k-points may change the gradient by up to a quarter, or by 0.04 × 10²¹ V/m² where it is small.", "Where the asymmetry is near 1, Vzz's sign and axis say little."]}, "run_times": {"this_property": ["r²SCAN single point with electric field gradients, 2 runs (20 atoms): 12 s (600 k-points) and 17 s (288 k-points) on 16 vCPUs.", "r²SCAN single point (20 atoms, 288 k-points): 9 s on 16 vCPUs (AMD EPYC).", "Together these used 10 vCPU-minutes."]}}